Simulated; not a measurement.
{"material": "amorphous SiO₂/largely crystalline HfO₂ with an oxide layer of 75% Mo and 25% In", "family": "dipole layers between amorphous silica and largely crystalline hafnia", "design": {"dopant": "Mo", "codopant": "In", "share": 25}, "added_cations_1e14_per_cm2": {"In": 1.81, "Mo": 5.44}, "method": "Learned potentials made this structure. NEP89 quenched the two films, and PET-MAD relaxed them, and then, with every mass set to 25 u, melted the middle of the stack at 5000 K, held it at 3200 K for 4.5 ps, cooled it to 1400 K in 9 ps and then to 100 K, and relaxed it. r²SCAN at 500 eV (PAW, Γ point, dipole correction) then relaxed it for up to 12 steps, towards 0.12 eV/Å. Atoms tagged 0 stayed where the potentials put them, and those tagged 2 moved as one body. The undoped stacks' and crystalline oxides' values were calculated beforehand in the DFT code, with the same PAW files. A threshold shift is the vacuum step of a blank, which is the same stack with a layer of HfO₂, less this stack's.", "check_against_measurements": "This method missed its check: for six elements, differences between mean shifts were 0.32 V off, where 0.25 was allowed and predicting no change gives 0.44. That supports a large change's direction, and not its size. The other quantities are unchecked. No measured shift was compared for In. No measured shift was compared for Mo.", "limits": "There is no silicon channel, gate metal or fixed charge, and the layer was put at the interface by hand. The potentials have no explicit long-range electrostatics. PET-MAD's energies favour large dipoles more than r²SCAN's do, so it probably exaggerates differences between layers. The slab's free faces can set its gap. The melt's height is fixed by an assumed volume for each oxide, which the added thickness mostly repeats.", "note": "This is one small glass. Its step scatters from glass to glass by 0.6 to 1.2 V, depending on the layer, so only the mean of many is a prediction. A state's shares are as the DFT code divides it among the atoms, and another division would give other shares.", "zero_of_the_shifts": "The blank only adds HfO₂ to HfO₂, which should shift nothing, yet its vacuum step lies 0.26 ± 0.05 V from that of the stack with no layer, for an unknown cause. So the zero of these shifts is unsure by about that much, and those from the blank were mostly more negative than the measured ones.", "threshold_shift_of_all_cells_V": {"mean": -0.289, "standard_error": 0.073, "cells": 125, "mean_from_the_stack_with_no_layer": -0.028}, "r2SCAN": {"vacuum_step_hafnia_less_silica_eV": -1.428, "slab_gap_eV": 2.136, "highest_filled_state_shares": {"O": 0.96, "Si": 0.0, "Hf": 0.04, "Mo": 0.0, "In": 0.0}, "lowest_empty_state_shares": {"O": 0.41, "Si": 0.01, "Hf": 0.01, "Mo": 0.55, "In": 0.03}, "threshold_shift_V": 0.68, "largest_force_left_eV_per_angstrom": 0.088, "dopants": {"In": {"effective_coordination_number": 4.04, "oxygen_bond_angstrom": 2.086, "share_of_its_oxygens_on_Si": 0.33, "share_of_its_oxygens_on_Hf": 0.67}, "Mo": {"effective_coordination_number": 3.73, "oxygen_bond_angstrom": 1.776, "share_of_its_oxygens_on_Si": 0.12, "share_of_its_oxygens_on_Hf": 0.54}}, "Si_O_Si_bridges": 45, "oxygens_on_one_Si": 7, "O_O_bonds": 0}, "structure_from_the_learned_potentials": {"cell_angstrom": [10.5, 10.5, 30.0], "elements": "O Si Si O Si Si O O O O O O O O Si Si O Si O O Si O Si O O O O O O O O O Si Si Si Si O Si O O O O O O O O O Si Si Si O O Si O Si Si Si O O Si O Si O O O O O O O O Si O O O O Hf O Hf Hf O O Hf O O Hf O O O O O O O O O Hf O O O O Hf Hf O Hf Hf Hf O O Hf O Hf O O Hf Hf Hf O Hf O Hf Hf O Hf O O O O O O O O O O O O Hf O O Hf O O Hf Hf O O O O O O O O O O Mo O Mo O Mo O O Mo Mo O In O O O O O O In O O Mo", "tags": "00111101010010011110101010000111100000111001111110000100010111100000100121211221211121122222111212121221122221222221121211111112212111122221121211111111111111111111111111111", "positions_angstrom": [[3.792, 8.636, 7.57], [7.759, 6.128, 5.837], [9.304, 1.069, 9.216], [9.003, 9.125, 14.167], [10.449, 8.796, 8.8], [1.927, 9.95, 10.982], [2.529, 9.743, 5.641], [4.043, 5.265, 9.857], [0.84, 8.974, 7.444], [9.733, 7.329, 8.952], [9.82, 1.981, 7.973], [0.315, 0.647, 5.953], [0.96, 9.057, 10.046], [5.934, 2.507, 5.547], [5.158, 8.145, 8.312], [6.502, 0.052, 11.645], [8.091, 3.468, 11.72], [3.158, 1.44, 8.853], [6.281, 3.185, 9.657], [5.305, 6.587, 7.929], [0.22, 1.469, 11.947], [7.894, 6.068, 7.448], [4.775, 5.488, 11.32], [7.062, 10.428, 5.501], [6.342, 5.238, 11.156], [6.581, 5.103, 5.389], [7.075, 1.338, 7.699], [5.059, 8.904, 5.264], [7.426, 7.683, 5.428], [5.046, 8.341, 9.902], [2.408, 1.99, 18.716], [5.747, 0.541, 10.314], [7.346, 4.132, 10.445], [0.003, 4.905, 5.976], [1.467, 10.311, 6.726], [2.9, 5.617, 5.77], [6.392, 8.9, 7.569], [5.436, 4.038, 5.854], [3.915, 4.386, 12.339], [4.517, 6.915, 11.991], [7.908, 1.409, 9.899], [0.161, 3.307, 5.823], [8.515, 2.015, 5.65], [7.314, 6.375, 19.349], [1.081, 0.106, 12.215], [10.417, 1.404, 10.363], [2.821, 3.015, 9.117], [8.031, 2.349, 12.873], [6.272, 1.579, 9.113], [7.073, 1.446, 6.08], [10.377, 5.223, 7.575], [4.625, 1.343, 8.278], [3.629, 8.592, 5.934], [8.525, 4.934, 9.623], [6.535, 8.962, 5.93], [9.963, 1.967, 6.353], [4.356, 5.309, 8.194], [1.071, 2.815, 12.221], [9.2, 5.596, 5.255], [3.036, 4.482, 13.874], [2.774, 0.674, 10.285], [4.51, 8.452, 11.441], [9.359, 9.986, 8.809], [1.372, 5.433, 5.302], [4.016, 4.548, 5.183], [2.956, 5.472, 7.396], [5.168, 4.098, 7.47], [2.117, 0.875, 7.8], [8.224, 5.068, 16.87], [3.246, 7.139, 5.362], [9.157, 5.873, 8.428], [6.824, 1.278, 12.674], [4.409, 7.429, 24.817], [4.66, 6.441, 20.718], [0.912, 10.243, 24.772], [2.435, 2.333, 16.392], [4.494, 3.878, 21.101], [0.911, 3.623, 23.282], [4.412, 8.875, 23.295], [3.043, 0.408, 16.352], [6.163, 5.038, 22.8], [4.406, 2.721, 19.264], [1.246, 3.936, 20.98], [4.093, 1.291, 20.7], [4.41, 3.622, 23.284], [0.791, 9.078, 21.052], [8.017, 1.267, 20.83], [6.163, 10.288, 22.81], [0.91, 4.988, 24.757], [7.909, 10.242, 24.771], [7.913, 4.989, 24.757], [2.661, 5.037, 22.801], [4.731, 9.11, 17.807], [7.306, 7.644, 16.889], [2.551, 0.083, 20.757], [7.908, 2.185, 24.813], [0.007, 6.516, 18.374], [7.908, 7.429, 24.816], [5.591, 2.268, 15.234], [6.16, 6.284, 24.387], [10.24, 5.007, 17.293], [4.409, 2.183, 24.815], [0.911, 8.876, 23.297], [0.744, 2.648, 19.564], [7.813, 2.626, 19.368], [2.662, 2.508, 23.0], [9.661, 7.762, 23.005], [7.911, 8.876, 23.296], [9.66, 10.288, 22.815], [6.249, 5.138, 20.686], [6.16, 7.762, 23.004], [2.66, 10.289, 22.813], [9.66, 6.283, 24.387], [9.659, 1.041, 24.396], [2.66, 6.284, 24.387], [2.575, 9.479, 19.095], [2.839, 5.267, 20.774], [0.911, 2.185, 24.812], [9.474, 10.325, 20.704], [6.16, 1.037, 24.394], [7.855, 9.568, 11.576], [3.678, 5.228, 17.044], [2.252, 7.048, 20.161], [4.415, 9.164, 20.988], [3.226, 4.605, 18.968], [5.85, 4.884, 16.281], [6.074, 1.47, 19.135], [9.66, 2.51, 23.001], [4.415, 10.241, 24.769], [9.697, 3.728, 18.748], [4.412, 4.988, 24.757], [9.772, 9.311, 18.909], [7.562, 2.483, 17.131], [3.551, 5.458, 15.013], [4.036, 7.864, 19.409], [9.662, 5.037, 22.8], [6.159, 2.509, 23.001], [7.909, 3.624, 23.282], [2.661, 7.763, 23.005], [7.867, 9.187, 21.151], [0.944, 8.14, 18.993], [2.661, 1.039, 24.395], [1.59, 4.246, 16.868], [0.911, 7.429, 24.816], [7.116, 7.379, 13.381], [7.89, 3.194, 14.29], [1.714, 5.245, 13.168], [0.976, 9.285, 17.061], [10.271, 5.818, 15.242], [2.677, 7.378, 17.639], [9.63, 1.237, 18.912], [2.976, 8.889, 11.574], [6.776, 3.3, 15.802], [3.763, 8.492, 15.326], [3.256, 9.144, 16.782], [9.823, 7.001, 12.517], [10.149, 0.083, 17.384], [0.807, 1.16, 20.874], [0.522, 1.528, 16.675], [0.529, 6.503, 13.824], [8.411, 8.297, 12.834], [9.425, 1.53, 12.908], [2.452, 3.401, 10.971], [4.088, 3.184, 17.151], [1.345, 7.874, 14.295], [6.148, 3.984, 19.025], [7.764, 3.842, 21.056], [2.738, 3.033, 14.487], [5.034, 6.466, 17.992], [6.134, 0.112, 20.746], [8.798, 10.357, 16.439], [5.426, 9.483, 12.277], [6.915, 6.186, 17.598]]}, "structure_after_r2SCAN": {"cell_angstrom": [10.5, 10.5, 30.0], "elements": "O Si Si O Si Si O O O O O O O O Si Si O Si O O Si O Si O O O O O O O O O Si Si Si Si O Si O O O O O O O O O Si Si Si O O Si O Si Si Si O O Si O Si O O O O O O O O Si O O O O Hf O Hf Hf O O Hf O O Hf O O O O O O O O O Hf O O O O Hf Hf O Hf Hf Hf O O Hf O Hf O O Hf Hf Hf O Hf O Hf Hf O Hf O O O O O O O O O O O O Hf O O Hf O O Hf Hf O O O O O O O O O O Mo O Mo O Mo O O Mo Mo O In O O O O O O In O O Mo", "tags": "00111101010010011110101010000111100000111001111110000100010111100000100121211221211121122222111212121221122221222221121211111112212111122221121211111111111111111111111111111", "positions_angstrom": [[3.792, 8.636, 7.57], [7.759, 6.128, 5.837], [9.325, 1.052, 9.211], [9.137, 8.939, 14.086], [10.463, 8.778, 8.799], [1.974, 9.879, 10.966], [2.529, 9.743, 5.641], [4.086, 5.267, 9.838], [0.84, 8.974, 7.444], [9.726, 7.325, 8.962], [9.82, 1.981, 7.973], [0.315, 0.647, 5.953], [0.982, 8.992, 10.047], [5.934, 2.507, 5.547], [5.158, 8.145, 8.312], [6.547, 0.047, 11.635], [8.169, 3.424, 11.633], [3.16, 1.419, 8.866], [6.304, 3.168, 9.64], [5.305, 6.587, 7.929], [0.28, 1.397, 11.923], [7.894, 6.068, 7.448], [4.907, 5.501, 11.238], [7.062, 10.428, 5.501], [6.469, 5.28, 11.041], [6.581, 5.103, 5.389], [7.075, 1.338, 7.699], [5.059, 8.904, 5.264], [7.426, 7.683, 5.428], [5.09, 8.355, 9.897], [2.74, 2.14, 18.446], [5.758, 0.545, 10.323], [7.408, 4.1, 10.384], [0.003, 4.905, 5.976], [1.467, 10.311, 6.726], [2.9, 5.617, 5.77], [6.392, 8.9, 7.569], [5.436, 4.038, 5.854], [4.171, 4.357, 12.259], [4.633, 6.896, 11.964], [7.922, 1.373, 9.887], [0.161, 3.307, 5.823], [8.515, 2.015, 5.65], [7.65, 6.55, 19.048], [1.126, 0.029, 12.196], [10.457, 1.353, 10.345], [2.812, 2.978, 9.198], [8.122, 2.317, 12.792], [6.266, 1.565, 9.104], [7.073, 1.446, 6.08], [10.377, 5.223, 7.575], [4.625, 1.343, 8.278], [3.629, 8.592, 5.934], [8.601, 4.881, 9.587], [6.535, 8.962, 5.93], [9.963, 1.967, 6.353], [4.356, 5.309, 8.194], [1.12, 2.734, 12.244], [9.2, 5.596, 5.255], [3.275, 4.598, 13.711], [2.818, 0.587, 10.265], [4.572, 8.437, 11.44], [9.377, 9.968, 8.812], [1.372, 5.433, 5.302], [4.016, 4.548, 5.183], [2.956, 5.472, 7.396], [5.168, 4.098, 7.47], [2.117, 0.875, 7.8], [8.515, 5.172, 16.603], [3.246, 7.139, 5.362], [9.157, 5.873, 8.428], [6.879, 1.279, 12.656], [4.806, 7.591, 24.538], [5.036, 6.624, 20.416], [1.309, 10.406, 24.493], [2.749, 2.453, 16.201], [4.877, 4.062, 20.83], [1.308, 3.786, 23.003], [4.809, 9.037, 23.016], [3.348, 0.544, 16.079], [6.56, 5.201, 22.521], [4.768, 2.885, 19.013], [1.634, 4.112, 20.714], [4.422, 1.473, 20.428], [4.808, 3.785, 23.005], [1.184, 9.248, 20.763], [8.415, 1.44, 20.566], [6.56, 10.451, 22.531], [1.308, 5.151, 24.478], [8.306, 10.405, 24.492], [8.31, 5.152, 24.478], [3.058, 5.2, 22.522], [5.074, 9.249, 17.459], [7.62, 7.765, 16.555], [2.908, 0.241, 20.477], [8.306, 2.347, 24.534], [0.354, 6.693, 18.012], [8.306, 7.592, 24.537], [5.888, 2.287, 15.164], [6.557, 6.447, 24.108], [10.548, 5.142, 17.009], [4.806, 2.345, 24.536], [1.308, 9.039, 23.018], [1.11, 2.826, 19.316], [8.195, 2.8, 19.12], [3.059, 2.671, 22.721], [10.058, 7.924, 22.726], [8.308, 9.038, 23.017], [10.057, 10.451, 22.536], [6.617, 5.306, 20.411], [6.557, 7.924, 22.725], [3.057, 10.452, 22.534], [10.057, 6.446, 24.108], [10.056, 1.204, 24.117], [3.058, 6.447, 24.108], [2.942, 9.638, 18.8], [3.22, 5.459, 20.513], [1.308, 2.348, 24.533], [9.874, 10.492, 20.429], [6.557, 1.2, 24.115], [7.899, 9.564, 11.542], [3.999, 5.378, 16.812], [2.629, 7.214, 19.84], [4.803, 9.341, 20.689], [3.573, 4.755, 18.724], [6.133, 5.013, 16.029], [6.437, 1.635, 18.904], [10.057, 2.672, 22.722], [4.812, 10.403, 24.49], [10.046, 3.894, 18.503], [4.809, 5.151, 24.478], [10.135, 9.469, 18.635], [7.936, 2.595, 16.946], [3.751, 5.634, 14.8], [4.404, 8.05, 19.115], [10.059, 5.2, 22.521], [6.556, 2.672, 22.722], [8.307, 3.786, 23.004], [3.058, 7.926, 22.726], [8.262, 9.356, 20.868], [1.303, 8.297, 18.679], [3.058, 1.202, 24.116], [1.896, 4.382, 16.67], [1.308, 7.592, 24.537], [7.282, 7.24, 13.198], [8.098, 3.265, 14.143], [1.965, 5.272, 12.878], [1.306, 9.45, 16.767], [10.534, 5.835, 14.932], [3.008, 7.542, 17.316], [10.015, 1.396, 18.653], [3.022, 8.817, 11.562], [7.045, 3.385, 15.668], [4.051, 8.662, 14.973], [3.587, 9.275, 16.459], [10.009, 7.032, 12.233], [10.476, 0.242, 17.108], [1.187, 1.342, 20.624], [0.822, 1.684, 16.386], [0.753, 6.543, 13.509], [8.538, 8.23, 12.689], [9.467, 1.431, 12.855], [2.562, 3.358, 11.08], [4.412, 3.331, 16.915], [1.566, 7.903, 14.01], [6.504, 4.15, 18.749], [8.146, 4.036, 20.775], [2.993, 3.148, 14.299], [5.356, 6.629, 17.714], [6.536, 0.254, 20.473], [9.117, 10.518, 16.172], [5.477, 9.477, 12.276], [7.228, 6.327, 17.308]]}, "run_times": ["melt and quench of 2 cells with the learned potential PET-MAD, 64 runs (173 atoms): 3,303 to 6,552 s each on 4 vCPUs (AMD EPYC).", "r²SCAN relaxation, 128 runs (173 atoms): 122 to 1,024 s each on 16 vCPUs (AMD EPYC, Intel Xeon).", "HSE06 single point, 3 runs (173 atoms): 577 to 1,211 s each on 16 vCPUs (AMD EPYC, Intel Xeon)."]}